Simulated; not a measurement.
{"formula": "Mn3O4", "space_group": "I4_1/amd", "property": "relaxed structure and ground state", "method": {"name": "SCAN", "program": "VASP 6.6.1", "in_general": "The crystal is relaxed with density functional theory in VASP, a plane-wave PAW code, using SCAN, a meta-GGA functional, with spin. DFT starts from a learned potential's guess (PET-MAD or PET-OMat) where that lies near the starting structure, and from the starting structure too where the guess goes far. A few collinear magnetic orders are tried wherever a moment survives, and the relaxation keeps the starting symmetry unless such an order lowers it. All this is at 0 K, for perfectly ordered crystals, without zero-point energy, spin–orbit coupling, a Hubbard U or long-range dispersion forces. VASP gives the energies, forces and stresses, and our own optimiser moves the atoms and the cell, with the stress corrected for the finite cutoff."}, "structure": {"origin_choice": 2, "cell": {"a": 5.739, "c": 9.396}, "sites": [["Mn", "4a", 0, 0.75, 0.125], ["Mn", "8d", 0, 0, 0.5], ["O", "16h", 0, 0.0272, 0.2571]], "relaxed_in": "SCAN", "starting_structure": "a measured one from the Crystallography Open Database", "before_relaxation": {"space_group": "I4_1/amd", "origin_choice": 2, "cell": {"a": 5.769, "c": 9.46}, "sites": [["Mn", "4a", 0, 0.75, 0.125], ["Mn", "8d", 0, 0, 0.5], ["O", "16h", 0, 0.0277, 0.2592]]}}, "values": {"volume_Å3_per_atom": 11.05, "density_g_per_cm3": 4.91, "formation_energy_eV_per_atom": -2.075, "band_gap_eV": 1.36, "least_direct_gap_eV": 1.37, "magnetic_order": "antiferromagnetic", "net_spin_moment_μB_per_formula_unit": 0.0, "largest_atomic_spin_moment_μB": 3.91}, "measured": ["Measured at 295 K: a = 5.769 Å and c = 9.460 Å (Baron et al., American Mineralogist 83, 786, 1998; COD 9001963). The relaxed volume is 1.7% smaller. In the measured cell, the relaxed fractional coordinates put every atom within 0.02 Å of its measured place."], "notes_on_the_results": {"notes": ["Relaxed Mn₃O₄: space group I4_1/amd, 14 atoms in the primitive cell, 11.05 Å³ per atom, 4.91 g/cm³", "Neighbours: Mn1 has 4 O at 2.02 Å [MnO₄ tetrahedron, angles 104 to 112°]. Mn2 has 6 O (4 at 1.92 and 2 at 2.29 Å) [MnO₆ octahedron, uneven bonds, angles 83 to 97°]. O has 4 Mn (2 at 1.92, 1 at 2.02 and 1 at 2.29 Å). The shortest Mn–Mn distance is 2.87 Å.", "Formation energy: −2.075 eV per atom, from antiferromagnetic δ-Mn (space group Im-3m, not its usual form) and O₂ molecules.", "Magnetism: antiferromagnetic, with no net moment. Spins are opposed in all of the Mn2–Mn2 pairs at 2.87 Å and in half at 3.10 Å. The spins form (110) layers 1.0 Å apart, two up and two down. The moments within atomic spheres, whose radii are about 0.4 of each atom's shortest bond and so grow with it, are Mn1 ±3.91; Mn2 ±3.20; O ±0.06 and ±0.03 μB.", "This is the lowest state found from 15 collinear starts. On the structure relaxed from parallel spins, rougher runs with fewer k-points give the states these energies in meV per Mn, by the share of pairs that are opposed: this order (all of Mn2–Mn2 at 2.89 Å, half of Mn1–Mn2 at 3.44 Å and all of Mn1–Mn1 at 3.73 Å), −88; all of Mn2–Mn2 at 2.89 Å, half of Mn1–Mn2 at 3.44 Å and half of Mn1–Mn1 at 3.73 Å, −85; half of Mn2–Mn2 at 2.89 Å, 3/4 of Mn1–Mn2 at 3.44 Å and none of Mn1–Mn1 at 3.73 Å, −85; parallel, 0. With each relaxed and with the full k-points, this state lies 94 meV per Mn below parallel spins. The list leaves out further states, from −83 up.", "This order strains the crystal by up to 0.5% and shifts atoms by up to 0.02 Å, which is averaged out in the structure above. Before that averaging, Mn2 has 6 O (4 at 1.91 to 1.94 and 2 at 2.29 Å).", "Band gap (SCAN): 1.36 eV, indirect, from a point near k = (0.43, 0.38, 0.62) to a point near k = (0.5, 0.5, 0.3). At their nearest, the two edges' k-points lie 0.16 Å⁻¹ apart. The least direct gap is 1.37 eV, at a point near k = (0.5, 0.5, 0.32). Here k is in the reciprocal axes of the conventional cell."]}, "run_times": {"this_calculation": ["VASP, SCAN single point, 13 runs (14 atoms, spin-polarised, light settings): from 5.5 min to 13 min (both of those: 75 k-points) on 4 vCPUs, summing to 1.8 h.", "VASP, SCAN single point, 9 runs (spin-polarised): from 6.2 min (14 atoms, 128 k-points) to 15 min (28 atoms, 32 k-points, light settings) on 16 vCPUs, summing to 93 min.", "The learned potential PET-OMat, finite-difference Hessian to precondition DFT's relaxation, 4 runs (14 atoms): 7 to 9 s each on 4 vCPUs (Intel Xeon), summing to 33 s.", "VASP, SCAN relaxation, 4 runs (14 atoms, spin-polarised): from 9.8 min (32 k-points, 4 steps) to 20 min (32 k-points, 5 steps) on 16 vCPUs, summing to 57 min.", "VASP, SCAN single point with band energies (14 atoms, 128 k-points, bands at 219 k-points, spin-polarised): 33 min on 16 vCPUs (Intel Xeon).", "Together these used 56 vCPU-hours."]}}